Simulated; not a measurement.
{"molecule": "Ni(OH)(dmamp)", "what": "The cross section and rate for the ionisation of (1-dimethylamino-2-methyl-2-propoxo)(hydroxo)nickel by electrons, with its polarisability, in the gas", "formula": "C6H15NNiO2", "ligands": {"OH": "hydroxo", "dmamp": "1-dimethylamino-2-methyl-2-propoxo"}, "about": "Each species is calculated as one molecule in vacuum, in its lowest form found. Molecules are chosen to fill series, and some have never been made.", "series": ["The ions of M(OH)(dmamp), in the gas", "The ions of Ni(dmamp)X, in the gas", "The ions of Ni(OH)X, in the gas", "The ions of Ni(OH)₂₋ₙ(dmamp)ₙ, in the gas"], "method": {"structure": "The lowest form found of the neutral, a triplet, from starts that the learned potential OrbMol-v2 proposed. It was relaxed in ωB97X-D3(BJ), in PySCF.", "cross_section": "The binary-encounter-Bethe (BEB) model of Kim and Rudd (Phys. Rev. A 50, 3954), a formula with no fitted constant, on the binding and kinetic energies of Hartree–Fock orbitals from PySCF 2.15.1. Those are in def2-TZVP. The level with the largest share (48%) of the orbital that ωB97X-D3(BJ)'s ion lacks is moved to ωB97M-V's vertical ionisation energy, as is any that lies above that, and the others keep Hartree–Fock's energies, which are often too deep. The rates depend strongly on those levels, so they're rougher than the peak. It's the total over all the ions that a collision gives, but leaves out excitation followed by autoionisation. Orbitals of like energies are listed together. Atoms beyond Ne have that basis uncontracted, and SBKJC core potentials, after Huo and Kim (Chem. Phys. Lett. 319, 576). Ionisation from those cores is left out.", "on_G₀W₀'s_levels": "The same sum, on ωB97X-D3(BJ)'s orbitals in that basis, with their binding energies from PySCF's G₀W₀ (density-fitted, by analytic continuation), and with no level moved. Each estimates a band of the photoelectron spectrum, without spin–orbit coupling, though beyond about 20 eV a real band often breaks up into satellites. Levels that DFT puts deeper than 40 eV only keep DFT's energies, and are marked so. A level's make-up is Löwdin's, in the free atoms' orbitals. Each spin has levels of its own, which only roughly stand for the ion's multiplets.", "dipole_and_polarisability": "ωB97M-V without its VV10 term, in PySCF, with all electrons in x2c-TZVPPall and diffuse functions. The polarisability is the electronic part alone, from the dipole in small static fields."}, "checks_against_measurements": ["On 1 measured peak cross section of a transition metal's compound, BEB on Hartree–Fock's levels is off by 0.30 Å² (2.0%), but that is too few to judge. BEB on G₀W₀'s levels is off by 9.7%.", "The rates, and the cross sections away from the peak, aren't checked.", "On 23 measured first photoelectron bands of transition metals' compounds (mostly closed shells), G₀W₀ is off by a mean of 0.25 eV (2.6%) and at most 0.7 eV, which passes the limit of 5% that was set beforehand. Their deeper levels aren't checked.", "On 16 measured polarisabilities (of hydrides, halides, three metallocenes and OsO4), ωB97M-V is off by a mean of 0.31 Å³ (3.6%), which passes the limit of 6% that was set beforehand, as do its trends. It had no case like this one, so this counts as unchecked."], "doubts": ["Some of these results are doubtful; see the notes after them."], "vertical_ionisation_energy_eV": {"ωB97M-V": 8.58, "PBE0-D3(BJ)": 8.27, "r²SCAN-D4": 7.71, "B2GP-PLYP-D3(BJ)": 8.88}, "Hartree–Fock_orbitals_[binding_eV,kinetic_eV,electrons]": [[10.5, 64.5, 1], [10.6, 54.0, 1], [10.8, 70.9, 1, "moved to the ionisation energy"], [11.0, 56.2, 1], [11.1, 50.5, 1], [11.6, 49.7, 1], [11.8, 56.7, 1], [11.9, 62.6, 1], [12.1, 78.9, 1], [12.2, 65.7, 1], [13.2, 40.2, 4], [13.4, 70.6, 1], [13.5, 49.4, 1], [13.7, 34.0, 2], [14.5, 32.5, 3], [14.6, 44.9, 1], [14.9, 109.0, 1], [15.1, 43.6, 2], [15.2, 112.6, 1], [15.3, 52.0, 1], [15.6, 40.7, 2], [15.7, 83.1, 2], [16.1, 75.3, 1], [16.2, 41.1, 2], [16.2, 57.3, 1], [16.8, 98.9, 1], [16.9, 119.5, 1], [17.5, 90.8, 2], [17.9, 38.6, 1], [18.0, 159.5, 2], [18.3, 67.0, 1], [18.6, 40.4, 1], [18.9, 142.1, 2], [19.6, 115.1, 1], [20.2, 240.8, 1], [20.3, 43.5, 1], [21.0, 126.1, 1], [22.7, 39.1, 1], [22.8, 44.0, 1], [25.1, 35.0, 2], [26.2, 36.9, 4], [28.2, 42.7, 2], [33.7, 72.8, 2], [34.0, 53.0, 2], [35.1, 60.5, 2], [85.2, 125.6, 3], [92.3, 127.6, 3], [131.8, 66.2, 1], [137.8, 66.9, 1], [306.0, 436.0, 12], [424.3, 601.9, 2], [557.4, 794.5, 4]], "BEB_cross_section_Å²": {"10 eV": 0.0776, "12 eV": 0.393, "15 eV": 1.85, "20 eV": 6.02, "30 eV": 12.9, "50 eV": 19.6, "70 eV": 21.8, "100 eV": 22.1, "200 eV": 18.8, "500 eV": 11.7, "1000 eV": 7.3}, "its_peak": {"eV": 89, "Å²": 22.2}, "BEB_rate_coefficient_for_Maxwellian_electrons_m³_per_s": {"kT = 2 eV": {"value": 3.1e-16, "with_the_methods'_highest_and_lowest_ionisation_energies": [3e-16, 3.8e-16]}, "kT = 3 eV": {"value": 2.9e-15, "with_the_methods'_highest_and_lowest_ionisation_energies": [2.8e-15, 3.2e-15]}, "kT = 5 eV": {"value": 2.2e-14, "with_the_methods'_highest_and_lowest_ionisation_energies": [2.1e-14, 2.2e-14]}, "kT = 10 eV": {"value": 1.3e-13, "with_the_methods'_highest_and_lowest_ionisation_energies": [1.3e-13, 1.3e-13]}}, "on_G₀W₀'s_levels": {"G₀W₀_levels_[binding_eV,kinetic_eV,electrons,make-up]": [[8.7, 106.4, 1, "36% O 2p, 24% N 2p"], [9.1, 89.6, 1, "71% O 2p"], [9.2, 64.5, 1, "72% O 2p"], [9.3, 100.4, 1, "47% O 2p, 23% Ni 3d"], [9.8, 103.4, 1, "67% O 2p, 21% Ni 3d"], [9.9, 62.2, 1, "42% O 2p, 23% C 2p"], [10.0, 210.4, 2, "84% Ni 3d"], [10.2, 72.5, 2, "82% O 2p"], [10.3, 98.1, 1, "64% O 2p"], [10.5, 71.3, 1, "44% N 2p"], [11.2, 174.4, 1, "60% Ni 3d"], [11.7, 167.2, 1, "62% Ni 3d, 20% C 2p"], [11.8, 78.1, 1, "41% C 2p"], [12.0, 112.4, 1, "39% C 2p, 36% Ni 3d"], [12.1, 56.2, 1, "51% C 2p, 22% H 1s"], [12.3, 39.0, 1, "58% C 2p, 28% H 1s"], [12.4, 85.2, 1, "29% C 2p, 24% Ni 3d"], [12.5, 144.4, 1, "53% Ni 3d"], [12.9, 39.8, 1, "53% C 2p, 35% H 1s"], [12.9, 52.7, 2, "42% C 2p, 26% H 1s"], [13.0, 88.1, 1, "31% C 2p, 23% O 2p"], [13.3, 89.6, 1, "34% C 2p, 26% Ni 3d"], [13.4, 76.1, 1, "39% C 2p, 27% H 1s"], [13.5, 147.6, 1, "54% Ni 3d, 24% C 2p"], [13.6, 64.3, 1, "44% C 2p, 28% H 1s"], [13.7, 31.5, 2, "56% C 2p, 35% H 1s"], [14.3, 44.9, 1, "52% C 2p, 29% H 1s"], [14.5, 33.6, 4, "57% C 2p, 29% H 1s"], [14.5, 72.2, 1, "44% C 2p"], [14.9, 52.8, 1, "50% O 2p"], [15.1, 45.2, 2, "46% C 2p, 22% H 1s"], [15.2, 37.1, 2, "53% C 2p, 24% H 1s"], [15.4, 78.3, 1, "27% C 2p, 25% O 2p"], [16.5, 36.5, 3, "47% C 2p, 20% H 1s"], [16.7, 48.7, 1, "40% C 2p"], [16.9, 30.9, 2, "46% C 2p, 22% N 2p"], [18.2, 44.6, 2, "32% C 2p"], [20.4, 40.2, 2, "32% H 1s, 26% C 2s"], [22.2, 35.8, 2, "47% C 2s, 32% H 1s"], [22.9, 38.4, 2, "46% C 2s, 26% H 1s"], [23.5, 37.5, 2, "46% C 2s, 30% H 1s"], [24.5, 44.7, 2, "46% C 2s"], [28.8, 73.9, 2, "76% O 2s"], [28.9, 58.4, 2, "29% O 2s, 26% N 2s"], [29.7, 54.9, 2, "29% O 2s, 26% C 2s"], [73.6, 125.3, 3, "100% Ni 3p", "DFT's"], [76.4, 126.5, 3, "100% Ni 3p", "DFT's"], [114.6, 66.0, 1, "99% Ni 3s", "DFT's"], [117.2, 66.4, 1, "99% Ni 3s", "DFT's"], [280.1, 435.5, 12, "99% C 1s", "DFT's"], [393.5, 601.4, 2, "100% N 1s", "DFT's"], [521.4, 793.9, 4, "100% O 1s", "DFT's"]], "BEB_cross_section_Å²": {"10 eV": 0.154, "12 eV": 0.947, "15 eV": 3.09, "20 eV": 8.23, "30 eV": 16.2, "50 eV": 23.6, "70 eV": 25.9, "100 eV": 26.1, "200 eV": 22.0, "500 eV": 13.7, "1000 eV": 8.55}, "its_peak": {"eV": 86, "Å²": 26.2}, "BEB_rate_coefficient_for_Maxwellian_electrons_m³_per_s": {"kT = 2 eV": 5.5e-16, "kT = 3 eV": 4.5e-15, "kT = 5 eV": 3e-14, "kT = 10 eV": 1.6e-13}, "agreement": "Its first level, at 8.73 eV, is 2% above ωB97M-V's vertical ionisation energy without its spin–orbit shift. Its peak is 18% above that on Hartree–Fock's levels, and its rate at kT = 3 eV is 56% above theirs."}, "in_ωB97M-V": {"dipole_moment_D": 2.73, "mean_polarisability_Å³": 17.2}, "atoms_in_ωB97X-D3(BJ)_Å": "Ni 0.000 0.000 0.000; O 0.006 -1.329 -1.209; H -0.844 -1.708 -1.455; O -0.230 1.231 1.282; C 0.947 1.703 1.897; C 1.193 0.904 3.186; C 0.764 3.183 2.252; C 2.118 1.597 0.884; N 2.033 0.380 0.045; C 2.508 0.616 -1.326; C 2.740 -0.778 0.611; H 0.374 1.101 3.893; H 2.145 1.181 3.668; H 1.196 -0.178 2.990; H 1.677 3.612 2.699; H -0.062 3.292 2.972; H 0.507 3.759 1.349; H 2.032 2.454 0.200; H 3.105 1.663 1.378; H 2.331 -0.289 -1.922; H 3.584 0.871 -1.337; H 1.940 1.443 -1.776; H 3.831 -0.598 0.633; H 2.396 -0.974 1.632; H 2.523 -1.660 -0.008", "notes_on_the_results": {"doubts": ["In ωB97M-V, Ni(OH)(dmamp)⁺ at the neutral's structure is a mixture of spins (⟨S²⟩ is 1.05, against 0.75 for a pure doublet), and no energy is corrected for that.", "In B2GP-PLYP-D3(BJ), Ni(OH)(dmamp)⁺ at the neutral's structure slid away from the electronic state that it started in."]}, "run_times": ["ωB97X-D3(BJ) relaxations of a neutral species, with its vibrations, and its single points in four functionals and with spin–orbit coupling, and its ions at that structure, its Hartree–Fock orbitals and its dipole in small fields, in PySCF (25 atoms): 2,902 s on 16 vCPUs (Intel Xeon).", "ωB97X-D3(BJ) single points of a neutral and its cation, with the neutral's Hartree–Fock orbitals and G0W0 levels, in PySCF (25 atoms): 605 s on 16 vCPUs (AMD EPYC)."]}